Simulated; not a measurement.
{"series": "The electrons' wind on dissolved Ge in conductors for wiring", "what_changes": "the conductor, and the jump where it has several", "about": "These values are gathered from the members' own records, and the series may have further members that aren't given here. A pair of members is compared in the methods that have both. The methods disagree on it if two put it in opposite orders, each by more than any stated margin, and it's otherwise too close to tell if one is within that margin. Signs are counted likewise. A percentage is null where the mean size is within the margin. Agreement between methods doesn't show that they're right.", "quantities": [{"quantity": "the wind's coefficient K, in µΩ·cm, for a current along the jump", "methods_and_checks": ["By our own script, with one relaxation time, on Hamiltonians from plane-wave PAW DFT, for a named jump into a vacancy in the bulk. K is the current's work over the whole jump, divided by the jump's length, the charge e and the current density. It's negative where the atom is pushed along the electrons' flow, towards the anode, and K over the metal's resistivity is the wind's part of this jump's effective charge Z*. The field's direct force isn't in it. An element's measured Z* combines all the jumps that carry it through the crystal, and a solute's also has the flow of vacancies around it. This method missed its lab check. Against 14 firmly measured effective charges times resistivities, nearly all in noble or simple metals, the main method had the wrong sign in 1 (sodium, whose cold cell distorted), and erred by a factor of 1.7 on average, with a wrong sign counted as tenfold. Against 14 less certain ones it had the wrong sign in 4, and the factor was 3.3. In transition metals its sign was wrong in 3 of 4. Most measurements include the direct force, and laboratories differ severalfold. We found none for Ru, Mo, Rh, Ir, W or a compound."], "members": [{"member": "Ge's jump of 2.53 Å along [0 0.5 0.5] in Cu", "r²SCAN": -315.0, "PBEsol": -293.0, "RPBE": -341.0, "LAK": -360.0}, {"member": "Ge's jump of 2.64 Å along [0.33 0.67 0.5] in Ru", "note": "With its copies this jump leads through the whole crystal. For a current along c, r²SCAN gives 103. For a current across c, r²SCAN gives 53. K's real sign may be the opposite, since this method often had the wrong sign against the few, uncertain measurements in transition metals.", "r²SCAN": 86.0, "PBEsol": 86.0, "RPBE": 88.0, "LAK": 85.0}, {"member": "Ge's jump of 2.69 Å along [0 0.5 0.5] in Rh", "note": "K's real sign may be the opposite, since this method often had the wrong sign against the few, uncertain measurements in transition metals.", "r²SCAN": 59.0, "PBEsol": 60.0, "RPBE": 58.0, "LAK": 54.0}, {"member": "Ge's jump of 2.70 Å along [1 1 0] in Ru", "note": "With its copies this jump leads only within layers. K's real sign may be the opposite, since this method often had the wrong sign against the few, uncertain measurements in transition metals.", "r²SCAN": 86.0, "PBEsol": 85.0, "RPBE": 87.0, "LAK": 87.0}, {"member": "Ge's jump of 2.72 Å along [0 0.5 0.5] in Ir", "note": "K's real sign may be the opposite, since this method often had the wrong sign against the few, uncertain measurements in transition metals.", "r²SCAN": 42.0, "PBEsol": 41.0, "RPBE": 40.0, "LAK": 40.0}, {"member": "Ge's jump of 2.73 Å along [0.5 0.5 0.5] in Mo", "note": "K's real sign may be the opposite, since this method often had the wrong sign against the few, uncertain measurements in transition metals.", "r²SCAN": 64.0, "PBEsol": 60.0, "RPBE": 63.0, "LAK": 69.0}, {"member": "Ge's jump of 2.86 Å along [0.5 0.5 0.5] in Ta", "note": "K's real sign may be the opposite, since this method often had the wrong sign against the few, uncertain measurements in transition metals.", "r²SCAN": 100.0, "PBEsol": 100.0, "RPBE": 104.0, "LAK": 91.0}, {"member": "Ge's jump of 2.74 Å along [0.5 0.5 0.5] in W", "note": "K's real sign may be the opposite, since this method often had the wrong sign against the few, uncertain measurements in transition metals.", "r²SCAN": 44.0, "PBEsol": 43.0, "RPBE": 43.0, "LAK": 32.0}, {"member": "Ge's jump of 2.83 Å along [0 0.5 0.5] in Al", "r²SCAN": -292.0, "PBEsol": -292.0, "RPBE": -301.0, "LAK": -283.0}, {"member": "Ge's jump of 2.86 Å along [0.5 0.5 0.5] in Nb", "note": "K's real sign may be the opposite, since this method often had the wrong sign against the few, uncertain measurements in transition metals.", "r²SCAN": 71.0, "PBEsol": 71.0, "RPBE": 74.0, "LAK": 76.0}, {"member": "Ge's jump of 2.58 Å along [0.5 0.5 0.5] in V"}, {"member": "Ge's jump of 2.77 Å along [0 0.5 0.5] in Pd"}, {"member": "Ge's jump of 2.79 Å along [0 0.5 0.5] in Pt"}, {"member": "Ge's jump of 2.92 Å along [0 0.5 0.5] in Au", "r²SCAN": -393.0, "PBEsol": -353.0, "RPBE": -404.0, "LAK": -471.0}]}]}